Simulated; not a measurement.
{"formula": "ScSi", "space_group": "Cmcm", "property": "relaxed structure and ground state", "method": {"name": "optB88-vdW", "program": "VASP 6.6.1", "in_general": "The crystal is relaxed with density functional theory in VASP, a plane-wave PAW code, using optB88-vdW, a nonlocal van der Waals functional, with spin. DFT starts from a learned potential's guess (PET-MAD or PET-OMat) where that lies near the starting structure, and from the starting structure too where the guess goes far. A few collinear magnetic orders are tried wherever a moment survives, and the relaxation keeps the starting symmetry unless such an order lowers it. All this is at 0 K, for perfectly ordered crystals, without zero-point energy, spin–orbit coupling or a Hubbard U. VASP gives the energies, forces and stresses, and our own optimiser moves the atoms and the cell, with the stress corrected for the finite cutoff."}, "values": {"volume_Å3_per_atom": 18.1, "density_g_per_cm3": 3.35, "formation_energy_eV_per_atom": -0.822, "band_gap_eV": 0.0, "magnetic_order": "none"}, "structure": {"cell": {"a": 3.991, "b": 9.89, "c": 3.669}, "sites": [["Sc", "4c", 0, 0.1389, 0.25], ["Si", "4c", 0, 0.4175, 0.25]], "relaxed_in": "optB88-vdW", "starting_structure": "a calculated one from the Materials Project", "before_relaxation": {"space_group": "Cmcm", "cell": {"a": 3.994, "b": 9.907, "c": 3.667}, "sites": [["Sc", "4c", 0, 0.1392, 0.25], ["Si", "4c", 0, 0.4194, 0.25]]}}, "notes_on_the_results": {"notes": ["Relaxed ScSi: space group Cmcm, 4 atoms in the primitive cell, 18.10 Å³ per atom, 3.35 g/cm³", "Neighbours: Sc has 7 Si (1 at 2.76, 4 at 2.77 and 2 at 2.96 Å) and 8 Sc (2 at 3.30, 4 at 3.49 and 2 at 3.67 Å). Si has 2 Si at 2.45 Å (97° apart) and 7 Sc (1 at 2.76, 4 at 2.77 and 2 at 2.96 Å).", "Formation energy: −0.822 eV per atom, from hcp Sc (space group P6_3/mmc) and Si (space group Fd-3m).", "Magnetism: no moments. No lower state came from starting with parallel spins.", "Band gap (optB88-vdW): none, so it is a metal. The density of states at the Fermi level, averaged over about 0.1 eV, is 0.54 per eV per atom."]}, "run_times": {"this_calculation": ["VASP, optB88-vdW single point, 3 runs (4 atoms, light settings): from 19 s (336 k-points) to 34 s (336 k-points, spin-polarised) on 16 vCPUs, summing to 80 s.", "The learned potential PET-OMat, finite-difference Hessian to precondition DFT's relaxation, 2 runs (4 atoms): 7 s each on 4 vCPUs (AMD EPYC).", "VASP, optB88-vdW relaxation, 2 runs (4 atoms): 86 s (256 k-points, 4 steps) and 4.6 min (1,600 k-points, 3 steps) on 16 vCPUs (AMD EPYC).", "VASP, optB88-vdW single point with band energies (4 atoms, 560 k-points, bands at 256 k-points): 64 s on 16 vCPUs (AMD EPYC).", "Together these used 2.3 vCPU-hours."]}}